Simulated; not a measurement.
{"formula": "Cu2AsPO7", "space_group": "Cm", "property": "magnetic ground state among collinear orders", "method": {"name": "r²SCAN+U (U = 3 eV on Cu)", "program": "dft", "known_error": "It can choose the wrong order, or give one to a crystal that really has none, and on three antiferromagnets of divalent Cu in our tests, r²SCAN with a U made the strongest coupling 1.3 to 1.9 times the measured one. Its competing phases and elements may have used one too. Put on one zero, their energies agreed within 0.13 meV per atom in nine of ten, but about one magnetic run in fifty ended in another state."}, "notes": ["The moments are spins alone, and a site's is that within a sphere whose radius is about 0.4 of its atom's shortest bond.", "A label such as O4 counts that element's sites, in the structure's order.", "In our tests on ten oxides and oxychlorides of divalent Cu, the gap in r²SCAN with a U missed measured ones by 0.4 eV on average, and was from 1.0 too narrow to 0.4 too wide."], "caution": "Some of these results are doubtful; see the notes after them.", "structure": {"cell": {"a": 6.963, "b": 8.175, "c": 4.748, "beta": 110.02}, "sites": [["Cu", "4b", 0, 0.1882, 0], ["As", "2a", 0.2807, 0, 0.6212], ["P", "2a", 0.6903, 0, 0.4389], ["O", "2a", 0.1112, 0, 0.2711], ["O", "2a", 0.5217, 0, 0.5933], ["O", "2a", 0.8893, 0, 0.7197], ["O", "4b", 0.1798, 0.3457, 0.2605], ["O", "4b", 0.2703, 0.1689, 0.8126]], "relaxed_in": "r²SCAN+U (U = 3 eV on Cu)", "starting_structure": "a calculated one from the Open Quantum Materials Database"}, "values": {"magnetic_order": "antiferromagnetic", "kind_of_order_is_decided_in_this_method": true, "net_moment_μB_per_formula_unit": 0.0, "site_moments_μB": {"Cu": [0.75, -0.75], "O4": [0.04, -0.04], "O5": [0.04, -0.04]}, "list_of_orders": [{"order": "the ground state's order (spins opposed in all of the Cu–Cu pairs at 3.08 Å, none at 3.63 Å and none at 4.75 Å)", "energy_meV_per_magnetic_atom": -13.2}, {"order": "spins opposed in all of the Cu–Cu pairs at 3.08 Å, all at 3.63 Å and all at 4.75 Å", "energy_meV_per_magnetic_atom": -12.6}, {"order": "spins opposed in all of the Cu–Cu pairs at 3.08 Å, none at 3.63 Å and all at 4.75 Å", "energy_meV_per_magnetic_atom": -6.4}, {"order": "spins opposed in none of the Cu–Cu pairs at 3.08 Å, none at 3.63 Å and all at 4.75 Å", "energy_meV_per_magnetic_atom": -6.2}, {"order": "parallel spins", "energy_meV_per_magnetic_atom": 0}]}, "ground_state": {"method": "r²SCAN+U", "program": "dft", "energy_above_hull_meV_per_atom": 10}, "notes_on_the_results": {"notes": ["By their coarse meshes of k-points, the list's energies can be several meV off.", "The crystal's relaxation moved far from the starting structure.", "Spins are opposed in all of the Cu–Cu pairs at 3.08 Å and in none at 3.63 Å. The spins form alternating (011) layers, 2.0 Å apart.", "This is the lowest state found from 15 collinear starts. The list's distances and energies, per Cu, are from rougher runs with fewer k-points, on the structure relaxed from parallel spins. With the full k-points, and relaxed only where that promised a gain, this state lies 13.2 meV per Cu below parallel spins. Relaxing this order promised next to no gain, so its structure is the one to which the parallel start relaxed. The list leaves out further states, from −5.8 up.", "The electrons with a U may settle in several states, and this is the lowest that a search found in this cell."]}}